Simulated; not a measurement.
{"formula": "MoNi12Sn3", "space_group": "P4/mmm", "property": "plasma frequency and Fermi velocity", "method": {"name": "r²SCAN", "program": "The DFT code and BoltzTraP2 26.3.1", "known_error": "In our tests on 28 metals, its plasma frequencies missed the measured ones by 13% in the median and were mostly too high, most of all in the magnets Fe and FeSn, at 1.7 and 2.6 times the measured."}, "notes": ["BoltzTraP2 interpolated the bands from 4732 irreducible k-points. The sums over the Fermi surface are at 300 K, without spin–orbit coupling. The plasma frequency is Drude's, unscreened. All electrons are taken to have one mean free path λ, which isn't calculated. Correlations that make electrons heavier are left out.", "These are the figures of the magnetic order that is given, and can change much with that order."], "caution": "The crystal's structure or ground state is in some doubt; see the notes after the results.", "structure": {"cell": {"a": 3.669, "c": 14.628}, "sites": [["Mo", "1a", 0, 0, 0], ["Ni", "1c", 0.5, 0.5, 0], ["Ni", "1d", 0.5, 0.5, 0.5], ["Ni", "2h", 0.5, 0.5, 0.2445], ["Ni", "4i", 0, 0.5, 0.1169], ["Ni", "4i", 0, 0.5, 0.373], ["Sn", "1b", 0, 0, 0.5], ["Sn", "2g", 0, 0, 0.2484]], "relaxed_in": "r²SCAN", "starting_structure": "a calculated one from the Alexandria database"}, "values": {"plasma_frequency_eV": 2.26, "rms_fermi_velocity_1e5_m_per_s": 2.09, "resistivity_times_mean_free_path_1e-16_ohm_m2": 22.4, "lowest_plasma_frequency_eV": 1.61, "highest_plasma_frequency_eV": 2.52, "resistivity_times_mean_free_path_along_best_axis_1e-16_ohm_m2": 17.9, "resistivity_times_mean_free_path_along_worst_axis_1e-16_ohm_m2": 44.9, "spin_polarisation_of_current_percent": 13}, "ground_state": {"method": "r²SCAN", "program": "dft", "energy_above_hull_meV_per_atom": 25, "magnetic_order": "ferromagnetic", "kind_of_order_is_decided_in_this_method": false}, "notes_on_the_results": {"notes": ["The plasma frequency is 2.52 eV in the ab plane and 1.61 along c, with a root mean square of 2.26.", "The resistivity times λ is 17.9 × 10⁻¹⁶ Ω m² in the ab plane and 44.9 along c, with a harmonic mean of 22.4.", "The mean plasma frequency is 1.69 eV for the majority spin and 1.49 eV for the minority spin, which add in squares. In these sums the two spins have 0.36 and 0.19 states per eV and atom, with root-mean-square velocities of 1.94 and 2.36 × 10⁵ m/s. With one relaxation time, the current's spin polarisation is 13%, in favour of the majority spin.", "The remaining notes are on the crystal's structure and ground state.", "The magnetic order is undecided, since the lowest states are too close to rank with confidence. DFT often gives a metal weak moments that the real one lacks, so this one's may not be real."]}, "run_times": {"this_property": ["r²SCAN single point with band energies, 38 runs (16 atoms, 1,296 k-points, spin-polarised): from 35 s (bands at 110 k-points) to 2.9 min (bands at 295 k-points) on 16 vCPUs, summing to 58 min.", "BoltzTraP2, band interpolation and Boltzmann transport, 5 runs (16 atoms, 27 bands): from 5 s (56 irreducible k-points) to 41 s (1,710 irreducible k-points) on 4 vCPUs (AMD EPYC), summing to 67 s.", "BoltzTraP2, band interpolation and Boltzmann transport (16 atoms, 27 bands, 4,732 irreducible k-points): 2.2 min on 32 vCPUs (AMD EPYC).", "Together these used 17 vCPU-hours."]}}